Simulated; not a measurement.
{"formula": "YCo3", "space_group": "R-3m", "property": "electric field gradients and quadrupole couplings", "method": {"name": "r²SCAN", "program": "dft", "known_error": "In our tests on 74 crystals, none a known magnet or with a U, 83 quadrupole couplings lay typically 10% from the measured ones, but small ones can be far off, and in four salts with nearly degenerate d orbitals Fe's Mössbauer splittings were mostly 1.6 to 3 times too large."}, "notes": ["The gradients are for atoms at rest. Vzz is the tensor's principal value of largest size. A coupling is the size of eQVzz/h, for the isotope's tabulated quadrupole moment Q (Stone, IAEA, INDC(NDS)-0833, 2021). A site's number counts its element's sites in the structure's order.", "The gradients are those of the magnetic state, whose order, uneven filling of the orbitals or slight distortion can give a site a gradient or an asymmetry that the structure's symmetry forbids. Where it makes a site's atoms differ, the largest is given. An NQR line leaves out the hyperfine field of that order, which would split it.", "The remaining notes are on the crystal's structure and ground state.", "r²SCAN puts the magnetic metals Cr, Fe and Co too low in energy beside many of their compounds, so one that has been made can seem unstable, most of all where that element is among its competing phases.", "r²SCAN can give a metal moments that are too large, or that the real one lacks, and can choose the wrong order."], "caution": "Some of these results are doubtful; see the notes after them.", "structure": {"cell": {"a": 5.036, "c": 24.078}, "sites": [["Y", "3a", 0, 0, 0], ["Y", "6c", 0, 0, 0.142], ["Co", "3b", 0, 0, 0.5], ["Co", "6c", 0, 0, 0.3276], ["Co", "18h", 0.1737, 0.8263, 0.2531]], "relaxed_in": "r²SCAN", "starting_structure": "a measured one from the Crystallography Open Database"}, "values": {"sites": {"Y1": {"Vzz_1e21_V_per_m2": 7.78, "asymmetry": 0.0}, "Y2": {"Vzz_1e21_V_per_m2": -0.45, "asymmetry": 0.0}, "Co1": {"Vzz_1e21_V_per_m2": -5.45, "asymmetry": 0.0, "Vzz_axis": "along c", "isotope": "59Co", "quadrupole_coupling_size_MHz": 55.4, "highest_NQR_line_MHz": 11.9}, "Co2": {"Vzz_1e21_V_per_m2": -2.41, "asymmetry": 0.0, "Vzz_axis": "along c", "isotope": "59Co", "quadrupole_coupling_size_MHz": 24.5, "highest_NQR_line_MHz": 5.25}, "Co3": {"Vzz_1e21_V_per_m2": 4.31, "asymmetry": 0.71, "Vzz_axis": "at right angles to c", "isotope": "59Co", "quadrupole_coupling_size_MHz": 43.8, "highest_NQR_line_MHz": 8.88}}}, "ground_state": {"method": "r²SCAN", "program": "dft", "energy_above_hull_meV_per_atom": 42, "magnetic_order": "ferromagnetic"}, "notes_on_the_results": {"notes": ["By Löwdin's projections, Co1's d orbitals hold 7.80 electrons, and dxy + dx²−y² − (dxz + dyz)/2 − dz² is +0.04, with z along the axis of Vzz; Co2's d orbitals hold 7.75 electrons, and dxy + dx²−y² − (dxz + dyz)/2 − dz² is +0.11, with z along the axis of Vzz; Co3's d orbitals hold 7.79 electrons, and dxy + dx²−y² − (dxz + dyz)/2 − dz² is −0.01, with z along the axis of Vzz. These counts move charge from anions to cations, so they compare only between sites with like neighbours, and to about 0.03 electron. A positive imbalance makes Vzz more positive, but uneven p orbitals, which aren't counted, often outweigh it.", "At Y1 and Y2, a coarser mesh of k-points may change the gradient by up to a quarter, or by 0.04 × 10²¹ V/m² where it is small."]}, "run_times": {"this_property": ["r²SCAN single point with electric field gradients, 2 runs (12 atoms, spin-polarised): 33 s (500 k-points) and 55 s (1,323 k-points) on 16 vCPUs.", "r²SCAN single point (12 atoms, 500 k-points, spin-polarised): 29 s on 16 vCPUs (AMD EPYC).", "Together these used 31 vCPU-minutes."]}}